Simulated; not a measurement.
{"formula": "C20H12Cd3N14S6", "space_group": "P-1", "property": "refractive index and optical absorption", "method": {"name": "r²SCAN+rVV10 by independent particles, moved to HSE06's gap, without excitons, local fields, phonons or spin–orbit coupling", "program": "dft", "known_error": "In our tests on 54 crystals with direct gaps over 1.2 eV, it missed the refractive index measured below the gap by 3% on average, while Abbe numbers were about a quarter too high, and absorption near the edge was often only half the measured."}, "notes": ["Local fields would lower the index and the absorption most for light polarised perpendicular to its layers. In our tests on four layered semiconductors, that index less the one within the layers was 0.2 to 0.6 too high, so a large birefringence may be half the real one, and a small one many times too small or of the wrong sign.", "The onsets share the error of HSE06's gap. In our tests on 150 semiconductors to which it gave 1 to 4 eV, HSE06 missed the measured gap by 0.3 eV on average, and was up to about 1 eV too narrow in ionic ones.", "Coordinates of k are in the reciprocal axes of the conventional cell.", "The remaining notes are on the crystal's structure and ground state.", "The gap in r²SCAN+rVV10 is typically 20 to 30% too narrow, by our tests."], "values": {"refractive_index_at_long_wavelengths": 1.88, "electronic_permittivity": 3.55, "refractive_index_at_589_nm": 1.95, "refractive_index_at_589_nm_by_polarisation": {"at 25° from a": 1.73, "at 45° from b": 1.83, "at 19° from c": 2.25}, "birefringence_at_long_wavelengths": 0.45, "birefringence_at_589_nm": 0.513, "abbe_number": 18, "onset_of_direct_absorption_at_1_per_μm_eV": 3.35, "onset_above_band_gap_eV": 0.07, "onset_of_direct_absorption_at_10_per_μm_eV": 4.03, "direct_absorption_at_589_nm_per_μm": 0, "efficiency_of_an_ideal_solar_cell_0.5_μm_thick_by_direct_absorption_percent": 1.9}, "structure": {"cell": {"a": 6.865, "b": 8.427, "c": 13.747, "alpha": 86.9, "beta": 84.67, "gamma": 68.71}, "sites": [["Cd", "1a", 0, 0, 0], ["Cd", "2i", 0.1453, 0.5354, 0.6832], ["C", "2i", -0.0108, 0.7001, 0.4666], ["C", "2i", 0.1081, 0.3028, 0.1049], ["C", "2i", 0.2578, 0.8514, 0.7804], ["C", "2i", 0.2791, 0.8659, 0.1889], ["C", "2i", 0.3175, 0.9222, 0.3983], ["C", "2i", 0.3546, 0.8778, 0.4941], ["C", "2i", 0.3897, 0.3876, 0.8907], ["C", "2i", 0.4405, 0.7621, 0.2444], ["C", "2i", 0.4521, 0.7146, 0.0534], ["C", "2i", 0.5038, 0.2917, 0.5076], ["N", "2i", -0.0018, 0.6784, 0.5513], ["N", "2i", 0.047, 0.2379, 0.0472], ["N", "2i", 0.2375, 0.7519, 0.7297], ["N", "2i", 0.2872, 0.8398, 0.0942], ["N", "2i", 0.3967, 0.3639, 0.7952], ["N", "2i", 0.4342, 0.7837, 0.3443], ["N", "2i", 0.4564, 0.3493, 0.598], ["H", "2i", 0.1438, 0.9667, 0.2212], ["H", "2i", 0.2207, 0.0401, 0.3653], ["H", "2i", 0.2556, 0.49, 0.9228], ["H", "2i", 0.2885, 0.9561, 0.557], ["H", "2i", 0.4348, 0.3743, 0.4474], ["H", "2i", 0.4572, 0.6977, 0.9755], ["S", "2i", 0.0309, 0.2622, 0.6502], ["S", "2i", 0.1868, 0.4003, 0.1835], ["S", "2i", 0.283, 0.994, 0.849]], "relaxed_in": "r²SCAN+rVV10", "starting_structure": "a measured one from the Crystallography Open Database"}, "ground_state": {"method": "r²SCAN+rVV10", "program": "dft", "energy_above_hull_meV_per_atom": 275, "magnetic_order": "none"}, "notes_on_the_results": {"notes": ["Every transition is moved up by 0.82 eV, which makes the least direct gap 3.31 eV, as in HSE06. The band gap in HSE06 is 3.28 eV, and without phonons nothing is absorbed between the two.", "The transition across r²SCAN+rVV10's least direct gap, at a point near k = (0.33, 0, 0.5), is forbidden or nearly so: its Kane energy 2|p|²/m is under 0.01 eV. The first transition at that point whose mean Kane energy is 1 eV or more lies 0.91 eV higher.", "Some polarisation reaches 1 per μm at 3.32 eV, and at 3.42 eV all of them do, a spread of 0.11 eV. The first polarisation lies at 35° from a and the last at 27° from b, 75° apart.", "Up to 10 eV, the mean ε₂, smoothed by 0.1 eV, has peaks of 2.0 at 4.4 eV, 2.0 at 5.0 eV and 5.8 at 6.6 eV."]}, "run_times": {"this_property": ["HSE06 single point with band energies (55 atoms, 12 k-points, bands at 8 k-points): 39 s on 32 vCPUs (AMD EPYC).", "r²SCAN+rVV10 single point with independent-particle optics (55 atoms, 24 k-points, 12-point k-mesh for the optics, 288 bands, k·p interpolation between the k-points): 51 s on 16 vCPUs (AMD EPYC).", "r²SCAN+rVV10 single point with independent-particle optics (55 atoms, 24 k-points, 1 k-point for the optics, 77 empty bands): 39 s on 16 vCPUs (AMD EPYC).", "Together these used 45 vCPU-minutes."]}}